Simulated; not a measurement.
{"film": "amorphous In–Zn oxide (In:Zn = 1:5)", "defect": "one H in an oxygen vacancy", "method": "Plane-wave PAW DFT in VASP 6.6.1, with the potentials In_d, Ga_d_GW, Zn, O and H, at 450 eV, in a periodic amorphous cell of about 72 metal atoms, made self-consistent at the one k-point (¼, ¼, ¼). Each run begins with a rough one in PBEsol, which in a charged cell gives a BRMIX warning, as it starts from neutral atoms. Every run is a single point at a structure that r²SCAN relaxed in our DFT code, in a cell that a learned potential had quenched. A defect's structure is a minimum from a search about one site. It needn't be the lowest there, nor its charge the stable one. The cell has one defect for about 100 O, and a uniform background cancels any charge. Its O are matched to the perfect film's by the least movement, which also names any vacant site, and a distance from the defect is from the nearest of that site and its H. r²SCAN and LAK are meta-GGAs, and HSE06 is a screened hybrid. A hyperfine coupling, as ESR or ENDOR sees it, is between the cell's one unpaired electron and a nucleus, with the atoms at rest, scalar relativity and no spin–orbit coupling. It has an isotropic (Fermi contact) part and a dipolar one, and its principal values include both. The core's polarisation is included for O, and left out for the metals. The nuclear g-factors are 5.586 for ¹H, −0.758 for ¹⁷O, 1.231 for ¹¹⁵In, 1.344 for ⁶⁹Ga and 0.350 for ⁶⁷Zn, from PySCF's table. An atom's spin is that within its own sphere, so the atoms' spins add up to less than one, and H's small sphere holds only about 37% of a neutral H atom's. The spread is the share of the atoms over which the spin lies, by the participation ratio of their spins' sizes. The pattern's standard deviation is that in field of all the ESR lines together, resolved splittings included, from the couplings of all the cell's In, Ga and H, taken as those isotopes, over all directions, at a g of 2 and in a much greater field. It isn't one line's width, and where one nucleus gives most of it, ESR may see separate lines. In, Ga and Zn count as bonded to O within 2.65, 2.35 and 2.5 Å, and to H within 2.45, 2.2 and 2.25, and H to O within 1.3.", "film's_making": "The film is modelled by 6 cubic, periodic and stoichiometric cells of 150 atoms, with no surface and no hydrogen of their own. A learned potential cooled each from a melt, at 30 K/ps from 1,900 to 700 K, at no pressure. Most compositions were cooled more slowly, but those like this one then tend to crystallise. 2 more of this film's cells were dropped for beginning to crystallise. r²SCAN relaxed the cells to zero pressure, though a cube keeps a shear stress of about 1 GPa, and aged them: it put a vacancy (neutral, and +2) or a proton at each O, or a hydride beside each metal atom, relaxed, undid that and relaxed again, and kept any form that was over 0.04 eV lower with no O–O or metal–metal bond. A wider search can still find lower ones. A sputtered or ALD film isn't made so, and its structure may differ.", "known_errors": "Such a form is almost never the stable one, and many sites have none. Of about 2,100, 99% lay over the mean of the two neighbouring charges in HSE06, and a neutral H atom by 1.7 to 3.2 eV. In eight small radicals in r²SCAN, each element's largest principal values were on average within 3% of those of PySCF with all electrons. In another, whose spin lies in a p orbital of O, r²SCAN's isotropic part there was 50% too large, and HSE06's 4%. At a Zn with spin in its d shell, the core's term that is left out can exceed the isotropic coupling. In six defects' cells in r²SCAN, four k-points moved the largest isotropic coupling by at most 3%, though in three the gap closed, so a larger cell, which wasn't tried, might not hold the electron so. LAK's and HSE06's values are at r²SCAN's structure, and would differ at their own. No second code has repeated a film.", "lab_check": "Against the largest principal values at ten nuclei, of interstitial Zn in ZnSe, H in CaF₂, muonium in MgO and the radicals ZnH, GaO and InO, HSE06's median miss was 5%, with eight within 30%, which passes our bars of 15% and three quarters. r²SCAN's was 5%, and LAK's 6%. But the only Ga and In among them, in GaO and InO, were 46 and 68% too small in HSE06, 30 and 44% in r²SCAN, and 10 and 12% in LAK. We found no measured coupling of a vacancy, or in a film.", "series": "Hyperfine couplings: single H atoms in oxygen vacancies in amorphous In–Zn oxide (In:Zn = 1:5)", "cell": {"name": "cell 6, site 72, from a later search", "atoms_with_no_defect": "In12 Zn60 O78", "side_Å": 12.22, "film's_density_g/cm³": 5.92}, "charge": "0", "hydrogen_is": "H on metal", "metals_about_the_vacant_site_in_the_perfect_film": "In2Zn", "atoms_within_4_Å_of_the_defect_or_described_below,_by_their_numbers_in_this_cell,_xyz_in_Å": "the vacant site: 0.30 0.07 -0.36; H 149: 0.00 0.00 0.00; Zn 21: -1.33 0.75 0.68; In 2: 1.90 -0.95 0.64; In 8: -0.67 -1.06 -2.51; Zn 30: 1.25 2.48 0.73; O 91: -0.88 2.62 0.54; O 137: 2.60 1.08 0.96; Zn 62: -0.09 -2.86 0.20; O 144: -1.63 0.72 -2.44; O 94: -1.23 0.40 2.67; O 127: -1.49 -2.31 -1.14; O 85: 1.32 -0.64 -3.08; O 113: -1.37 -2.25 1.50; Zn 25: -2.78 -1.48 0.21; In 5: 1.76 1.40 -2.85; Zn 15: -0.31 -1.34 2.89; O 123: -3.27 0.39 0.24; O 78: 3.43 -0.94 -0.87; O 109: 0.43 2.86 -2.31; O 108: 1.63 -1.25 2.73; Zn 31: -1.33 3.00 -1.35; O 140: 3.53 1.74 -1.91; Zn 52: -0.37 2.05 3.40; In 10: 2.71 -0.28 4.22; O 114: 2.98 -2.95 1.08", "about_this_form": ["In r²SCAN this form's highest filled level lies over the conduction edge or within 0.3 eV of it, so in a larger cell the band may take its electrons."], "electrons": "one more than O²⁻, OH⁻, H⁻ and H₂ need", "spin's_spread": {"r²SCAN": 0.066, "LAK": 0.061, "HSE06": 0.054}, "atom_with_the_most_spin_in_its_sphere": {"r²SCAN": "In 2", "LAK": "In 2", "HSE06": "In 2"}, "nuclei,_which_are_any_H_and_the_atoms_with_the_most_spin_or_contact_density": [{"nucleus": "¹H of atom 149", "neighbours_(and_how_many_O_each_metal_has)": "Zn at 1.67 Å (3 O), In at 2.22 Å (4 O); nearest O at 2.82 and 2.96 Å", "spin_in_s,_p_and_d": {"r²SCAN": "0.034 0.002 0.000", "LAK": "0.031 0.002 0.000", "HSE06": "0.033 0.002 0.000"}, "isotropic_coupling_MHz": {"r²SCAN": 136, "LAK": 121, "HSE06": 126}, "principal_values_MHz": {"r²SCAN": [130, 132, 144], "LAK": [116, 118, 130], "HSE06": [120, 122, 136]}}, {"nucleus": "¹¹⁵In of atom 2", "neighbours": "O at 2.13, 2.15, 2.17 and 2.32 Å; H at 2.22 Å; nearest metal Zn at 2.79 Å", "from_the_defect_Å": 2.15, "in_the_perfect_film": "O at 2.09, 2.12, 2.16, 2.24, 2.35 and 2.44 Å; nearest metal Zn at 3.07 Å", "moved_from_there_Å": 0.23, "spin_in_s,_p_and_d": {"r²SCAN": "0.078 0.060 0.008", "LAK": "0.084 0.070 0.006", "HSE06": "0.097 0.064 0.009"}, "isotropic_coupling_MHz": {"r²SCAN": 2433, "LAK": 2442, "HSE06": 2735}, "principal_values_MHz": {"r²SCAN": [2363, 2368, 2569], "LAK": [2364, 2369, 2594], "HSE06": [2658, 2661, 2887]}}, {"nucleus": "⁶⁷Zn of atom 62", "neighbours": "O at 1.88, 1.93 and 2.02 Å; nearest metal In at 2.79 Å", "from_the_defect_Å": 2.87, "in_the_perfect_film": "O at 1.91, 1.93, 1.96 and 2.09 Å; nearest metal Zn at 2.76 Å", "moved_from_there_Å": 0.34, "spin_in_s,_p_and_d": {"r²SCAN": "0.045 0.056 0.010", "LAK": "0.049 0.062 0.009", "HSE06": "0.047 0.057 0.010"}, "isotropic_coupling_MHz": {"r²SCAN": 205, "LAK": 214, "HSE06": 205}, "principal_values_MHz": {"r²SCAN": [192, 197, 226], "LAK": [200, 204, 237], "HSE06": [193, 197, 227]}}, {"nucleus": "¹⁷O of atom 114", "neighbours_(and_how_many_O_each_metal_has)": "Zn at 1.87 Å (5 O), Zn at 1.94 Å (4 O), In at 2.19 Å (5 O), In at 2.32 Å (4 O)", "from_the_defect_Å": 4.29, "in_the_perfect_film": "Zn at 1.96 Å (5 O), Zn at 2.00 Å (4 O), In at 2.10 Å (5 O), In at 2.35 Å (6 O)", "moved_from_there_Å": 0.39, "spin_in_s,_p_and_d": {"r²SCAN": "0.005 0.045 0.000", "LAK": "0.005 0.046 0.000", "HSE06": "0.006 0.045 0.000"}, "isotropic_coupling_MHz": {"r²SCAN": -46.2, "LAK": -46.9, "HSE06": -47.2}, "principal_values_MHz": {"r²SCAN": [-37.1, -37.3, -64.0], "LAK": [-38.1, -38.3, -64.2], "HSE06": [-37.9, -38.0, -65.6]}}, {"nucleus": "⁶⁷Zn of atom 21", "neighbours": "O at 1.93, 2.02 and 2.02 Å; H at 1.67 Å; nearest metal Zn at 2.70 Å", "from_the_defect_Å": 1.67, "in_the_perfect_film": "O at 1.94, 1.96, 2.02 and 2.04 Å; nearest metal Zn at 2.75 Å", "moved_from_there_Å": 0.13, "spin_in_s,_p_and_d": {"r²SCAN": "0.020 0.023 0.006", "LAK": "0.021 0.023 0.005", "HSE06": "0.022 0.023 0.005"}, "isotropic_coupling_MHz": {"r²SCAN": 93, "LAK": 91, "HSE06": 95}, "principal_values_MHz": {"r²SCAN": [88, 89, 102], "LAK": [86, 87, 100], "HSE06": [91, 91, 104]}}, {"nucleus": "¹⁷O of atom 78", "neighbours_(and_how_many_O_each_metal_has)": "Zn at 1.95 Å (4 O), Zn at 1.96 Å (5 O), Zn at 1.99 Å (4 O), In at 2.15 Å (4 O)", "from_the_defect_Å": 3.33, "in_the_perfect_film": "Zn at 1.96 Å (4 O), Zn at 1.97 Å (4 O), Zn at 2.00 Å (4 O), In at 2.12 Å (6 O)", "moved_from_there_Å": 0.3, "spin_in_s,_p_and_d": {"r²SCAN": "0.003 0.035 0.000", "LAK": "0.003 0.036 0.000", "HSE06": "0.003 0.035 0.000"}, "isotropic_coupling_MHz": {"r²SCAN": -26.7, "LAK": -26.9, "HSE06": -28.0}, "principal_values_MHz": {"r²SCAN": [-19.6, -19.8, -40.8], "LAK": [-19.9, -20.1, -40.6], "HSE06": [-20.6, -20.8, -42.5]}}, {"nucleus": "¹¹⁵In of atom 10", "neighbours": "O at 2.07, 2.08, 2.13, 2.14 and 2.18 Å; nearest metal Zn at 2.82 Å", "from_the_defect_Å": 5.03, "in_the_perfect_film": "O at 2.08, 2.12, 2.13, 2.15 and 2.18 Å; nearest metal Zn at 2.85 Å", "moved_from_there_Å": 0.11, "spin_in_s,_p_and_d": {"r²SCAN": "0.003 0.003 0.001", "LAK": "0.003 0.003 0.001", "HSE06": "0.003 0.003 0.001"}, "isotropic_coupling_MHz": {"r²SCAN": 99, "LAK": 84, "HSE06": 90}, "principal_values_MHz": {"r²SCAN": [95, 96, 105], "LAK": [80, 80, 90], "HSE06": [86, 87, 96]}}], "ESR_pattern's_standard_deviation_mT": {"whole": {"r²SCAN": 250.1, "LAK": 251.0, "HSE06": 281.1}, "without_the_nucleus_that_adds_most": {"r²SCAN": 10.8, "LAK": 9.3, "HSE06": 9.7}}, "run_times": ["r²SCAN single point with spin, and hyperfine couplings, in VASP (150 atoms): 1,816 s on 16 vCPUs (AMD EPYC).", "LAK single point with spin, and hyperfine couplings, in VASP (150 atoms): 1,701 s on 16 vCPUs (AMD EPYC).", "HSE06 single point with spin, and hyperfine couplings, in VASP (150 atoms): 3,285 s on 32 vCPUs (AMD EPYC)."]}